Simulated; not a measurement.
{"formula": "Hf3TiO8", "space_group": "P-1", "property": "point defect", "of": {"defect": "Cr on Hf's site", "site": ["Hf", "2i", 0.2201, 0.794, 0.7704]}, "method": {"name": "HSE06 supercell at one k-point, with the atoms relaxed from where r²SCAN left them after a search in PBEsol, and corrected for its size, with r²SCAN's changes of energy in a larger supercell of 192 atoms", "program": "VASP 6.6.1, with our DFT code for the band gap and the permittivities, and pydefect 0.10.1 for the correction", "known_error": "Twelve levels of V to Ni in five semiconductors, none an oxide or halide, lay 0.2 eV too near the valence band on average and up to 0.75; those tests had no larger supercell and no relaxation in the hybrid."}, "notes": ["Only the nearest neighbours are listed, so longer bonds may be left out. An element's sites are numbered in the order in which the structure lists them.", "The remaining notes are on the crystal's structure and ground state.", "In a wide-gap oxide of Ti, V, Nb, Ta, Mo or W, the gap in r²SCAN is typically 0 to 15% below the measured edge of absorption, by our tests."], "caution": "Some of these results are doubtful; see the notes after them.", "values": {"host_band_gap_eV": 4.67, "stable_charges": [2, 1, 0, -1, -2], "transition_levels": [{"charges": "+2/+1", "above_valence_band_eV": 0.63, "below_conduction_band_eV": 4.04}, {"charges": "+1/0", "above_valence_band_eV": 1.14, "below_conduction_band_eV": 3.52}, {"charges": "0/-1", "above_valence_band_eV": 1.69, "below_conduction_band_eV": 2.97}, {"charges": "-1/-2", "above_valence_band_eV": 3.75, "below_conduction_band_eV": 0.91}], "capture_of_a_carrier": {"charge_before": 0, "captures": "electron", "zero_phonon_line_eV": 2.97, "relaxation_energy_eV": null, "mean_phonon_energy_meV": null, "huang_rhys_factor": null, "classical_barrier_to_nonradiative_capture_eV": null, "emission_peak_if_radiative_eV": null, "emission_width_at_300_K_eV": null}}, "structure": {"cell": {"a": 5.044, "b": 5.26, "c": 10.203, "alpha": 90.66, "beta": 90.83, "gamma": 99.17}, "sites": [["Hf", "2i", 0.2154, 0.2859, 0.4804], ["Hf", "2i", 0.2183, 0.2916, 0.9786], ["Hf", "2i", 0.2201, 0.794, 0.7704], ["Ti", "2i", 0.2484, 0.7938, 0.2731], ["O", "2i", 0.0391, 0.0346, 0.6243], ["O", "2i", 0.0505, 0.0217, 0.1219], ["O", "2i", 0.0613, 0.533, 0.6248], ["O", "2i", 0.0633, 0.5293, 0.1342], ["O", "2i", 0.4273, 0.6471, 0.407], ["O", "2i", 0.426, 0.6567, 0.9168], ["O", "2i", 0.4337, 0.137, 0.3383], ["O", "2i", 0.4449, 0.16, 0.8323]], "relaxed_in": "r²SCAN", "starting_structure": "an ordered model of a disordered alloy, made by putting other elements into a structure from the Materials Project or the Crystallography Open Database and relaxing it with the learned potential PET-OMat"}, "ground_state": {"method": "r²SCAN", "program": "our DFT code", "energy_above_hull_meV_per_atom": 27, "magnetic_order": "none"}, "notes_on_the_results": {"notes": ["Charges from +2 to −2 were calculated, in a supercell of 96 atoms whose images lie 10.5 Å apart. There, at one mean-value k-point, away from Γ, VASP relaxed 162 defect structures with PBEsol, and then, with r²SCAN, the best at each charge that the defect held. A relaxation stops, often at its first step in the second functional, once it is predicted to gain under 4 meV more in the first or 8 meV in the second, and that gain is counted. One that runs out of steps may have up to 50 meV left. The size correction (after Kumagai and Oba) uses a static permittivity of 18 to 30 by axis. Each of three sites of Hf had its own search through the charges. The numbers here are for the site Hf3, on which the defect costs least in r²SCAN, to within 0.05 eV, at a charge of 0.", "VASP then relaxed the perfect cell and six of the defect's structures in HSE06, on the same lattice. The perfect cell's atoms moved by up to 0.02 Å, which gained 0.06 eV, and the defect's structures were given the same moves beforehand. The valence-band top is the perfect cell's highest level, moved by r²SCAN's step from its k-point to the true top. The gap of 4.67 eV is HSE06's by our DFT code on r²SCAN's structure, plus the 0.08 eV by which relaxing widened it at the cell's k-point. These values leave out spin–orbit coupling, which hardly changes the ground state's gap.", "With r²SCAN, VASP also relaxed the states that are stable or nearly so in a larger supercell, of 192 atoms whose images lie 13.4 Å apart, and corrected them likewise. That changed their energies by +0.11 eV at +2, +0.03 eV at +1, 0.00 eV at 0 and +0.01 eV at −1. HSE06 wasn't run in that cell, and its energies at those charges are given the same changes.", "As the Fermi level rises through the gap, the defect's charge goes from +2 to +1, then 0, then −1, then −2. (+2/+1) lies 0.63 eV above the valence-band top and 4.04 eV below the conduction-band bottom. (+1/0) lies 1.14 eV above the valence-band top and 3.52 eV below the conduction-band bottom. (0/−1) lies 1.69 eV above the valence-band top and 2.97 eV below the conduction-band bottom. (−1/−2) lies 3.75 eV above the valence-band top and 0.91 eV below the conduction-band bottom.", "Counting from the valence-band top, the study from r²SCAN's energies, in HSE06's gap of 4.59 eV on r²SCAN's structure, has (+2/+1) at 1.07 eV; (+1/0) at 1.47 eV; (0/−1) at 2.00 eV. That study's figures are by VASP.", "At a charge of +2, it has 5 O at 1.63 to 1.88 Å, where Hf had 7 O at 2.01 to 2.28 Å (of which 2 O are now 2.53 to 2.88 Å away), and lies 0.3 Å off the site. At a charge of +1, with one unpaired electron and 83% of the atoms' spin on one Cr, it has 6 O at 1.63 to 2.44 Å, where Hf had 7 O at 2.01 to 2.28 Å (of which 1 O is now 2.89 Å away), and lies 0.3 Å off the site. At a charge of 0, with two unpaired electrons and 91% of the atoms' spin on one Cr, it has 6 O at 1.80 to 2.19 Å, where Hf had 7 O at 2.01 to 2.28 Å (of which 1 O is now 2.81 Å away), and lies 0.3 Å off the site. At a charge of −1, with three unpaired electrons and 97% of the atoms' spin on one Cr, it has 6 O at 1.93 to 2.12 Å, where Hf had 7 O at 2.01 to 2.28 Å (of which 1 O is now 2.79 Å away), and lies 0.3 Å off the site. At a charge of −2, with two unpaired electrons and 73% of the atoms' spin on one Cr, it has 6 O at 1.93 to 2.12 Å, where Hf had 7 O at 2.01 to 2.28 Å (of which 1 O is now 2.79 Å away), and lies 0.3 Å off the site.", "The defect's own relaxation in HSE06 gained 0.09 eV at +2, 0.07 eV at +1, 0.01 eV at 0, 0.01 eV at −1 and 0.65 eV at −2.", "At a charge of 0 the defect can capture an electron from the conduction-band bottom, which frees 2.97 eV. The energy that the atoms then give to phonons is too sensitive to the small forces that were left on the initial structure, so it isn't given, and nor is what follows from it. Any error in HSE06's gap passes into these energies. Transitions within Cr's own d or f shells weren't calculated. In our one test, HSE06 put the emission of C in GaN 0.6 eV too low.", "At a charge of 0 and −2 at least one starting structure didn't settle, or rearranged the whole cell, and is left out. Where Cr has a partly filled d or f shell, its levels are less sure, since its starting structures and spins come from semilocal functionals, and a hybrid too can misplace such a shell.", "The levels on the other sites are only for information, and are from r²SCAN's energies in the first supercell, counted from HSE06's valence-band top. On Hf1 it costs 0.03 eV less in mid-gap, and has (+2/0) at 1.26 eV; (0/−1) at 1.76 eV. On Hf2 it costs 0.15 eV more in mid-gap, and has (+2/+1) at 1.04 eV; (+1/0) at 1.28 eV; (0/−1) at 1.83 eV; (−1/−2) at 3.94 eV.", "In the study in r²SCAN, the last electron at a charge of −2 is bound hardly more deeply, if at all, than one that traps itself in the perfect crystal, which gains 0.73 eV with its self-interaction avoided. So it may belong or pass to the host, and that charge may not be stable. In such a compound of Ti, HSE06's gap may be too wide as well as too narrow, and the levels' depths err with it.", "At least one of VASP's SCFs in the hybrid diverged. Our script discards such an SCF and tries again, with gentler mixing or else by direct minimisation (ALGO = All), which the inputs here may not show. A retry can fail too, or end in an electronic state that isn't the lowest."]}, "run_times": {"this_property": ["Our DFT code, r²SCAN single point (24 atoms, 40 k-points): 21 s on 4 vCPUs (Intel Xeon 6975P-C).", "Our DFT code, HSE06 single point with band energies (24 atoms, 18 k-points, bands at 7 k-points): 2.8 min on 16 vCPUs (AMD EPYC).", "Our DFT code, r²SCAN single point with band energies (24 atoms, 72 k-points, bands at 4 k-points): 32 s on 4 vCPUs (Intel Xeon 6975P-C).", "Our DFT code, r²SCAN DFPT Γ-point phonons, permittivity and Born charges with their ground state (24 atoms, 40 k-points, further k-points of its own for the field's response): 3.3 min on 16 vCPUs (Intel Xeon).", "pydefect, finite-size charge corrections, 115 runs: 2 to 5 s each on 4 vCPUs, summing to 5.8 min.", "Its runs, timed or not, include those on the perfect crystal, and the semilocal search for the defect's structures."]}}